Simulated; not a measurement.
{"formula": "HgCr2S4", "space_group": "Fd-3m", "property": "relaxed structure and ground state", "method": {"name": "RPBE", "program": "dft", "in_general": "The crystal is relaxed with density functional theory in a plane-wave PAW code, using RPBE, a GGA functional, with spin. DFT starts from a learned potential's guess (PET-MAD or PET-OMat) where that lies near the starting structure, and from the starting structure too where the guess goes far. A few collinear magnetic orders are tried wherever a moment survives, and the relaxation keeps the starting symmetry unless such an order lowers it. All this is at 0 K, for perfectly ordered crystals, without zero-point energy, spin–orbit coupling, a Hubbard U or long-range dispersion forces.", "caveats": ["The ground state's runs didn't search the filling of the open d or f shell, so a state of lower energy, perhaps with a gap, may have been missed."]}, "values": {"volume_Å3_per_atom": 20.39, "density_g_per_cm3": 5.03, "formation_energy_eV_per_atom": -0.506, "band_gap_eV": 0.0, "magnetic_order": "ferromagnetic", "net_spin_moment_μB_per_formula_unit": 6.0, "largest_atomic_spin_moment_μB": 2.77}, "structure": {"origin_choice": 2, "cell": {"a": 10.453}, "sites": [["Hg", "8a", 0.125, 0.125, 0.125], ["Cr", "16d", 0.5, 0.5, 0.5], ["S", "32e", 0.2671, 0.2671, 0.2671]], "relaxed_in": "RPBE", "starting_structure": "a calculated one from the Materials Project", "before_relaxation": {"space_group": "Fd-3m", "origin_choice": 2, "cell": {"a": 10.3}, "sites": [["Hg", "8a", 0.125, 0.125, 0.125], ["Cr", "16d", 0.5, 0.5, 0.5], ["S", "32e", 0.2659, 0.2659, 0.2659]]}}, "notes_on_the_results": {"notes": ["Relaxed HgCr₂S₄: space group Fd-3m, 14 atoms in the primitive cell, 20.39 Å³ per atom, 5.03 g/cm³", "Neighbours: Hg has 4 S at 2.57 Å [HgS₄ tetrahedron]. Cr has 6 S at 2.45 Å [CrS₆ octahedron, angles 81 to 99°]. S has 3 Cr at 2.45 Å and 1 Hg at 2.57 Å. The shortest Cr–Cr distance is 3.70 Å.", "Formation energy: −0.506 eV per atom, from fcc Hg (space group Fm-3m, not its usual form), antiferromagnetic bcc Cr (space group Im-3m) and orthorhombic S₈ (space group Fddd).", "Magnetism: ferromagnetic, with a net moment of 6.00 μB per formula unit (μ₀M = 0.490 T). The moments within atomic spheres, whose radii are about 0.4 of each atom's shortest bond and so grow with it, are Cr 2.77, S −0.08 μB.", "This is the lowest state found from six collinear starts. On the structure relaxed from parallel spins, rougher runs with fewer k-points give the states these energies in meV per Cr, by the share of Cr–Cr pairs that are opposed: parallel, 0; 1/4 at 3.70 Å and half at 6.40 Å, +11.4; 1/3 at 3.70 Å and 2/3 at 6.40 Å, +14.1; 2/3 at 3.70 Å and 1/3 at 6.40 Å, +42. With each relaxed and with the full k-points, the best other state lies 10.9 meV per Cr higher. The gap depends on that small lead: on the k-points of the final runs in RPBE, the opposed order at +10.9 meV per Cr has a gap of about 0.8 eV, where this one has none. The list leaves out further states, from +51 up.", "Band gap (RPBE): none, or under 0.05 eV, as the valence and conduction bands touch or nearly do. The density of states at the Fermi level, averaged over about 0.1 eV, is under 0.02 per eV per atom. It is a half-metal: the majority spin has a gap of 0.84 eV, with the Fermi level 0.16 eV above the gap's lower edge."]}, "run_times": {"this_calculation": ["RPBE single point, 9 runs: from 8 s (14 atoms, 4×4×4 k-mesh, spin-polarised) to 37 s (28 atoms, 64 k-points, spin-polarised, light settings) on 4 vCPUs (Intel Xeon), summing to 2.9 min.", "RPBE single point, 2 runs (28 atoms, spin-polarised): 12 s (64 k-points, light settings) and 36 s (256 k-points) on 16 vCPUs.", "RPBE relaxation, 2 runs (spin-polarised): 8 s (14 atoms, 5×5×5 k-mesh, 5 steps) and 9 s (28 atoms, 32 k-points, 4 steps) on 16 vCPUs.", "RPBE single point with band energies, 4 runs (14 atoms, 8×8×8 k-mesh, spin-polarised): from 7 s (bands at 47 k-points) to 25 s (bands at 109 k-points) on 16 vCPUs, summing to 55 s.", "RPBE single point with band energies (14 atoms, 8×8×8 k-mesh, bands at 6 k-points, spin-polarised): 20 s on 4 vCPUs (Intel Xeon).", "Together these used 45 vCPU-minutes."]}}